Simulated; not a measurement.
{"series": "Binding of I⁻, to give Co(II) with n × iodide, at a net charge of +2 − n", "what_changes": "the number of ligands, n", "about": "These values are gathered from the members' own records, and the series may have further members that aren't given here. A pair of members is compared in the methods that have both. The methods disagree on it if two put it in opposite orders, each by more than any stated margin, and it's otherwise too close to tell if one is within that margin. Signs are counted likewise. A percentage is null where the mean size is within the margin. Agreement between methods doesn't show that they're right.", "quantities": [{"quantity": "log₁₀ K of binding, with 12 outer waters", "methods_and_checks": ["Single points in def2-TZVPD and SMD water, with any CCSD(T) in a local approximation (DLPNO) and near its basis limit, on B3LYP-D4's structures and vibrations of the lowest forms that a learned potential proposed, at 25 °C. Any CCSD(T) has ωB97M-V's outer waters. All methods share their arrangements, which scatter by about 6 kJ/mol a solute, so small differences between members may be chance. Against 553 binding constants that were measured, or follow from measured constants, ωB97M-V's values with 12 outer waters were 2.5 powers of ten off on average (50% of their mean size), with a mean error of +1.8. The other methods' average misses were: PBE0-D3(BJ) 3.3, r²SCAN-D4 2.9, CCSD(T) 2.5 (on 131). Between like-charged cases that differ only in the ion or the ligand, the 2741 changes were off by 67% of their measured mean size, and 92% of the 1754 of a power of ten or more had the right sign. Within one oxidation state, the 2708 changes were off by 67% of their measured mean size, and 92% of the 1736 of a power of ten or more had the right sign. The check of ωB97M-V, whose marks were 2 powers of ten, 50% and 85%, was missed."], "members": [{"member": "n = 1", "note": "[Co(H₂O)₆]²⁺ + I⁻ ⇌ [CoI(H₂O)₅]⁺ + H₂O.", "ωB97M-V": -1.2, "PBE0-D3(BJ)": -0.1, "r²SCAN-D4": -0.9}, {"member": "n = 2", "note": "[CoI(H₂O)₅]⁺ + I⁻ ⇌ [CoI₂(H₂O)₄] + H₂O.", "ωB97M-V": -3.0, "PBE0-D3(BJ)": -3.6, "r²SCAN-D4": -3.0}], "agreement": {"margin": 0.5, "all methods": {"on_each_member's_sign": {"agree": 1, "disagree": 0, "too_close_to_tell": 1}, "on_each_pair's_order": {"agree": 1, "disagree": 0}}, "PBE0-D3(BJ) against ωB97M-V": {"on_each_member's_sign": {"agree": 1, "disagree": 0, "too_close_to_tell": 1}, "on_each_pair's_order": {"agree": 1, "disagree": 0}, "mean_difference": 0.25, "mean_absolute_difference_as_percent_of_the_mean_size": 40.5, "mean_absolute_difference_in_changes_between_members_as_percent_of_their_mean_size": 94.4}, "r²SCAN-D4 against ωB97M-V": {"on_each_member's_sign": {"agree": 2, "disagree": 0}, "on_each_pair's_order": {"agree": 1, "disagree": 0}, "mean_difference": 0.15, "mean_absolute_difference_as_percent_of_the_mean_size": 7.1, "mean_absolute_difference_in_changes_between_members_as_percent_of_their_mean_size": 16.7}}}, {"quantity": "log₁₀ K of binding, with no outer waters", "methods_and_checks": ["Single points in def2-TZVPD and SMD water, with any CCSD(T) in a local approximation (DLPNO) and near its basis limit, on B3LYP-D4's structures and vibrations of the lowest forms that a learned potential proposed, at 25 °C. Each species' form was chosen by ωB97M-V, allowing for outer waters, and so needn't be its lowest without them, or in another method. Against 553 binding constants that were measured, or follow from measured constants, ωB97M-V's values with no outer waters were 9.3 powers of ten off on average (185% of their mean size), with a mean error of +9.3. The other methods' average misses were: PBE0-D3(BJ) 10.0, r²SCAN-D4 10.1, LC-ωPBE-D3(BJ) 10.4, CCSD(T) 9.1 (on 188). Between like-charged cases that differ only in the ion or the ligand, the 2741 changes were off by 121% of their measured mean size, and 93% of the 1754 of a power of ten or more had the right sign. Within one oxidation state, the 2708 changes were off by 120% of their measured mean size, and 93% of the 1736 of a power of ten or more had the right sign. The check of ωB97M-V, whose marks were 2 powers of ten, 50% and 85%, was missed."], "members": [{"member": "n = 1", "note": "[Co(H₂O)₆]²⁺ + I⁻ ⇌ [CoI(H₂O)₅]⁺ + H₂O.", "ωB97M-V": 3.2, "PBE0-D3(BJ)": 3.8, "r²SCAN-D4": 3.7, "LC-ωPBE-D3(BJ)": 4.1}, {"member": "n = 2", "note": "[CoI(H₂O)₅]⁺ + I⁻ ⇌ [CoI₂(H₂O)₄] + H₂O.", "ωB97M-V": 1.0, "PBE0-D3(BJ)": 1.8, "r²SCAN-D4": 1.2, "LC-ωPBE-D3(BJ)": 2.0}], "agreement": {"margin": 0.5, "all methods": {"on_each_member's_sign": {"agree": 2, "disagree": 0}, "on_each_pair's_order": {"agree": 1, "disagree": 0}}, "PBE0-D3(BJ) against ωB97M-V": {"on_each_member's_sign": {"agree": 2, "disagree": 0}, "on_each_pair's_order": {"agree": 1, "disagree": 0}, "mean_difference": 0.7, "mean_absolute_difference_as_percent_of_the_mean_size": 33.3, "mean_absolute_difference_in_changes_between_members_as_percent_of_their_mean_size": 9.1}, "r²SCAN-D4 against ωB97M-V": {"on_each_member's_sign": {"agree": 2, "disagree": 0}, "on_each_pair's_order": {"agree": 1, "disagree": 0}, "mean_difference": 0.35, "mean_absolute_difference_as_percent_of_the_mean_size": 16.7, "mean_absolute_difference_in_changes_between_members_as_percent_of_their_mean_size": 13.6}, "LC-ωPBE-D3(BJ) against ωB97M-V": {"on_each_member's_sign": {"agree": 2, "disagree": 0}, "on_each_pair's_order": {"agree": 1, "disagree": 0}, "mean_difference": 0.95, "mean_absolute_difference_as_percent_of_the_mean_size": 45.2, "mean_absolute_difference_in_changes_between_members_as_percent_of_their_mean_size": 4.5}}}, {"quantity": "the product's shortest bond from the centre to that ligand, in Å", "methods_and_checks": ["B3LYP-D4 in C-PCM water, with no outer waters. Each species' form was chosen by ωB97M-V, allowing for outer waters, and so needn't be its lowest without them, or in another method."], "members": [{"member": "n = 1", "note": "In [CoI(H₂O)₅]⁺.", "B3LYP-D4": 2.774}, {"member": "n = 2", "note": "In [CoI₂(H₂O)₄].", "B3LYP-D4": 2.796}]}]}